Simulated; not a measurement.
{"subject": "Diffusion of one Pd adatom on bare monoclinic HfO₂(-111)", "series": ["Adatoms on bare monoclinic HfO₂(-111), in which the adatom changes", "Pd adatoms on bare faces of compounds and semiconductors, in which the substrate changes"], "substrate": "The cell has Hf₃₆O₇₂ and one adatom, in 11.87 × 12.09 Å at 114°, and is 24.3 Å high. The slab was cut from the bulk crystal, with 3 trilayers, of which the lowest is held. Its back is bare. Its lattice constants are r²SCAN+rVV10's. The clean slab was relaxed in each semilocal method, also from one random shake, which found nothing lower by over 0.02 eV.", "method": {"r²SCAN+rVV10": "Plane-wave PAW in the DFT code, with a cutoff of 570 eV (the middle of a smooth one), 2 × 2 k-points centred on Γ, Gaussian smearing of 0.01 eV extrapolated to zero, and a dipole correction. Spin is collinear, with a free moment. Each site and saddle is converged to 0.03 eV/Å on DFT's own forces, and each saddle's DFT curvature along its path is negative or nearly zero, unless a doubt says otherwise. Forces had an SCF tolerance of 1e-6 eV an atom, which is looser than the default. Each energy had the default, and the program's search for lower electronic states.", "rev-vdW-DF2": "Converged in the same way in the same cell, with a cutoff of 510 eV. Its points began at r²SCAN+rVV10's, and it had no search of its own for other sites or paths.", "PBEsol": "Converged in the same way in the same cell, with a cutoff of 510 eV. Its points began at r²SCAN+rVV10's, and it had no search of its own for other sites or paths.", "HSE06+D3(BJ)": "Single points on r²SCAN+rVV10's structures, at 510 eV, with the search for lower electronic states. D3 has its published weights, under which its coefficients can jump along a path, so the barriers are HSE06's without it. Only each route's highest saddle was repeated.", "search": "The learned potential PET-MAD-S v1.6.0, corrected to this case's 121 r²SCAN+rVV10 points, proposed the structures. From 31 unlike places it found 8 sites and traced 15 paths between sites. Exchange with the surface's atoms isn't covered. Every energy here is DFT's, but which sites a saddle joins, and the stability of each point in other directions, rest on that corrected potential. One more round let routes stop at minima beneath the surface that lie above the lowest site, and gave no clearly lower route on the corrected potential.", "left_out": "The energies have no zero-point or thermal part, and no spin–orbit coupling. The cell is neutral, and the surface has no defects but those named."}, "known_errors": ["Against 87 measured barriers on flat faces, mostly of metals, r²SCAN+rVV10's median error is 26% (0.08 eV), more often too high than too low, which misses our mark of 20%. Between cases that share an adatom or a substrate and differ by over 0.1 eV, it has the right order in 169 of 186 pairs, with a mean error of 47% of the mean difference. The measurements have errors too, and those of different laboratories sometimes differ severalfold. Only 9 of them aren't on metals (Ge(001), Si(001), TiO2(110), graphene), and there the median error is 31% (0.09 eV), or 26% in PBEsol.", "Against 26 measured adsorption energies of metal atoms, nearly all on metals, r²SCAN+rVV10's median error is 26% (0.53 eV; always guessing the measured median gives 15%), and it binds too strongly in 21. That misses our mark of 10%.", "A harder search from other starts, begun on another potential, was made for 19 random cases of this sort (4 slower ones, on the less symmetric faces above all, had not ended, and may do worse). It changed 1 of 18 barriers by over 0.03 eV (+0.12 eV), and 3 more had a value in only one of the searches. Rearranged structures are only met by chance, and it met one over 0.1 eV below the usual search's lowest in 4 of those cases. In one its lowest site was 0.1 eV (3%) lower.", "Thicker or wider slabs of this sort weren't tried with an adatom."], "meanings": "An adsorption energy is from the clean slab and the free atom, and is negative where the atom binds. A barrier for hopping is the highest saddle on the lowest route that was found from the adatom's lowest site to a copy of it, less that site's energy. A structure counts as rearranged, and not as a site, if an atom of the slab has left its place, or if the adatom lies over 2 Å below where it would touch the slab from above (by covalent radii).", "energies_eV": {"barrier for hopping, in the easiest direction": {"r²SCAN+rVV10": 0.632, "rev-vdW-DF2": 0.541, "PBEsol": 0.647, "HSE06": 0.401}, "adsorption energy": {"r²SCAN+rVV10": -2.379, "rev-vdW-DF2": -2.05, "PBEsol": -2.31, "HSE06+D3(BJ)": -1.914}}, "not_found": ["r²SCAN+rVV10 has no barrier for hopping in any other direction, as it didn't converge on a saddle at the top of the path."], "agreement_between_methods": ["The barrier for hopping spans 0.246 eV among these 4 methods, or 44% of their mean size.", "The adsorption energy spans 0.465 eV among these 4 methods, or 21% of their mean size.", "They agree on the sign of each energy that more than one of them gives."], "rates_per_second": {"about": "At 25, 100, 250 and 400 °C, for crossing one copy of that saddle from the site that its barrier counts from, by transition-state theory with no tunnelling or recrossing. Every method takes r²SCAN+rVV10's prefactors, which treat the adatom alone, on a held slab, as a quantum harmonic oscillator. The prefactors haven't been checked against measurements, and an error of 0.1 eV in a barrier changes a rate 49-fold at 25 °C and 5.6-fold at 400 °C.", "hopping, in the easiest direction": {"prefactor": "3.6e12, 3.6e12, 3.6e12, 3.6e12 (from vibrations of 2.3, 3.0 and 4.2 THz at the site, and 1.6 and 5.0 THz across the saddle)", "r²SCAN+rVV10": "7.5e1, 1.0e4, 2.9e6, 6.7e7", "rev-vdW-DF2": "2.6e3, 1.8e5, 2.2e7, 3.2e8", "PBEsol": "4.2e1, 6.6e3, 2.1e6, 5.2e7", "HSE06": "6.0e5, 1.4e7, 4.9e8, 3.6e9", "fastest_over_slowest": "1.4e4, 2.1e3, 2.3e2, 69"}}, "routes_in_r²SCAN+rVV10": {"barrier for hopping, in the easiest direction": "On the corrected potential the route has 5 moves, of 1.2, 1.7, 0.8, 1.8 and 3.3 Å, and advances by (6.3, 3.7) Å."}, "sites_and_saddles_in_r²SCAN+rVV10": {"lowest site": {"nearest_neighbours_A": "1 O at 2.28, 1 O at 2.32, 1 Hf at 2.59, 1 O at 2.68, 1 O at 2.87, 1 Hf at 2.98", "height_over_the_clean_slab's_outermost_atom_A": 0.62, "most_displaced_atom_of_the_slab": "O, by 0.28 Å", "adatom's_Bader_charge_e": 0.06, "adatom's_Hirshfeld_moment_muB": 0.0, "highest_filled_and_lowest_empty_level_at_the_sampled_k_points_from_the_vacuum_eV": {"r²SCAN+rVV10": [-5.25, -2.57], "HSE06+D3(BJ)": [-5.87, -2.12]}, "atoms_around_the_adatom_A": "Pd 0.00 0.00 0.00; O -1.77 -1.31 -0.58; O 1.67 1.19 -1.09; Hf -0.25 1.59 -2.02; O 0.24 -0.40 -2.64; O 1.06 -2.44 -1.08; Hf 2.24 -0.86 -1.76; O -2.23 1.06 -1.82; Hf -0.78 -2.29 -2.08; Hf -3.42 -0.59 -1.52; O -1.36 3.38 -1.69"}, "saddle of the hop in the easiest direction": {"energy_over_the_lowest_site_eV": 0.632, "nearest_neighbours_A": "1 O at 2.05, 1 Hf at 2.75", "height_over_the_clean_slab's_outermost_atom_A": 1.39, "most_displaced_atom_of_the_slab": "O, by 0.31 Å", "adatom's_Bader_charge_e": 0.02, "adatom's_Hirshfeld_moment_muB": 0.0, "highest_filled_and_lowest_empty_level_at_the_sampled_k_points_from_the_vacuum_eV": {"r²SCAN+rVV10": [-4.71, -2.87], "HSE06+D3(BJ)": [-5.27, -2.43]}, "adatom's_rough_share_of_the_motion_along_the_path": 0.93, "atoms_around_the_adatom_A": "Pd 0.00 0.00 0.00; O 0.23 -1.49 -1.39; Hf -1.41 -0.63 -2.28; O -0.16 1.00 -2.63; O -2.53 1.28 -1.83; Hf 1.80 1.56 -2.82; Hf 1.25 -2.36 -2.87; Hf -1.34 2.78 -2.57; O 2.24 -0.44 -3.34; O -2.59 -2.52 -1.93; O 0.69 3.32 -2.41; O -0.47 -1.52 -3.85"}}, "clean_surface": {"band_edges_on_a_Γ_centred_2x2_mesh_from_the_vacuum_eV": {"r²SCAN+rVV10": [-6.84, -2.36], "HSE06+D3(BJ)": [-7.53, -1.91]}, "the_same_at_the_k_points_of_the_adatom's_runs,_which_can_miss_the_edges": {"r²SCAN+rVV10": [-6.84, -2.36], "HSE06+D3(BJ)": [-7.53, -1.91]}}, "free_atom": {"moment_muB": {"r²SCAN+rVV10": 0.0, "rev-vdW-DF2": 0.0, "PBEsol": 0.0, "HSE06+D3(BJ)": 0.0}}, "run_times": ["r²SCAN+rVV10 relaxation of a clean slab (108 atoms): 314 s on 16 vCPUs (AMD EPYC).", "search for sites and paths on the learned potential PET-MAD-S v1.6.0 (109 atoms): 1,732 s on 16 vCPUs (AMD EPYC).", "r²SCAN+rVV10 single points that steer the search in the DFT code, 24 runs (109 atoms): 296 to 1,364 s each on 16 vCPUs (AMD EPYC, AMD EPYC 9755, Intel Xeon, Intel Xeon 6975P-C).", "search for sites and paths on the learned potential PET-MAD-S v1.6.0, corrected to the DFT points so far, 13 runs (109 atoms): 931 to 6,422 s each on 16 vCPUs (AMD EPYC, Intel Xeon).", "r²SCAN+rVV10 points that settle a minimum, and its search for lower states, in the DFT code (109 atoms): 1,804 s on 16 vCPUs (Intel Xeon).", "r²SCAN+rVV10 points that settle a saddle, and its search for lower states, in the DFT code, 6 runs (109 atoms): 974 to 3,252 s each on 16 vCPUs (AMD EPYC, Intel Xeon).", "r²SCAN+rVV10 points that settle a saddle, and its search for lower states, in the DFT code, 10 runs (109 atoms): 60 to 130 s each on one H100.", "r²SCAN+rVV10 single points that steer the search in the DFT code, 2 runs (109 atoms): 17 to 19 s each on one H100.", "r²SCAN+rVV10 single point of a clean slab, with the search for lower states, in the DFT code (108 atoms): 227 s on 16 vCPUs (AMD EPYC).", "r²SCAN+rVV10 states of a free atom in the DFT code (1 atoms): 141 s on 8 vCPUs (AMD EPYC).", "r²SCAN+rVV10 single point of a clean slab, for its band edges, in the DFT code (108 atoms): 9 s on one H200.", "r²SCAN+rVV10 single points for the adatom's vibrations in the DFT code, 2 runs (109 atoms): 23 to 34 s each on one H100.", "rev-vdW-DF2 relaxation of a clean slab, 2 runs (108 atoms): 100 to 185 s each on 16 vCPUs (AMD EPYC, Intel Xeon 6975P-C).", "rev-vdW-DF2 single point of a clean slab, with the search for lower states, in the DFT code (108 atoms): 292 s on 16 vCPUs (Intel Xeon).", "rev-vdW-DF2 states of a free atom in the DFT code (1 atoms): 38 s on 8 vCPUs (AMD EPYC).", "rev-vdW-DF2 points that settle a minimum, and its search for lower states, in the DFT code (109 atoms): 33 s on one H100.", "rev-vdW-DF2 points that settle a saddle, and its search for lower states, in the DFT code, 2 runs (109 atoms): 45 to 57 s each on one H100.", "PBEsol relaxation of a clean slab, 2 runs (108 atoms): 100 to 491 s each on 16 vCPUs (Intel Xeon, Intel Xeon 6975P-C).", "PBEsol single point of a clean slab, with the search for lower states, in the DFT code (108 atoms): 836 s on 16 vCPUs (Intel Xeon).", "PBEsol states of a free atom in the DFT code (1 atoms): 21 s on 8 vCPUs (AMD EPYC).", "PBEsol points that settle a minimum, and its search for lower states, in the DFT code (109 atoms): 51 s on one H100.", "PBEsol points that settle a saddle, and its search for lower states, in the DFT code, 2 runs (109 atoms): 45 to 48 s each on one H100.", "HSE06+D3(BJ) single point of a clean slab, with the search for lower states, in the DFT code (108 atoms): 1,748 s on 32 vCPUs (AMD EPYC).", "HSE06+D3(BJ) states of a free atom in the DFT code (1 atoms): 50 s on 8 vCPUs (Intel Xeon).", "HSE06+D3(BJ) single point of a clean slab, for its band edges, in the DFT code (108 atoms): 179 s on 32 vCPUs (AMD EPYC).", "HSE06+D3(BJ) single points, with the search for lower states, in the DFT code (109 atoms): 132 s on one H100."]}